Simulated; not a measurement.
{"formula": "BaO3", "space_group": "Aea2", "property": "spontaneous polarisation and its reversal", "method": {"name": "r²SCAN, with a search for a non-polar structure from which the Berry phase could be followed, at 0 K", "program": "The DFT code, with our own scripts for that search", "known_error": "In our tests on eight crystals a second program repeated the reference's energy within about 4 meV per atom, but those references all had sound paths to their crystals, and lay less than 200 meV per atom above them."}, "notes": ["The reference was relaxed with its symmetry held, and is given with its own axes, origin and order of sites.", "The remaining notes are on the crystal's structure and ground state.", "The gap in r²SCAN is typically 20 to 30% too narrow, by our tests."], "caution": "Some of these results are doubtful; see the notes after them.", "structure": {"cell": {"a": 5.863, "b": 7.225, "c": 6.33}, "sites": [["Ba", "4a", 0, 0, 0], ["O", "4a", 0, 0, 0.4721], ["O", "8b", 0.093, 0.1436, 0.6061]], "relaxed_in": "r²SCAN", "starting_structure": "a calculated one from the Open Quantum Materials Database"}, "values": {"spontaneous_polarisation_μC_per_cm2": null, "switching_barrier_upper_bound_meV_per_atom": null, "polar_well_depth_upper_bound_meV_per_atom": null, "ideal_switching_field_upper_bound_MV_per_cm": null, "reference_energy_above_the_crystal_meV_per_atom": 745, "reference_structure": {"space_group": "Cmce", "cell": {"a": 5.359, "b": 7.012, "c": 7.218}, "sites": [["Ba", "4a", 0, 0, 0], ["O", "4b", 0.5, 0, 0], ["O", "8f", 0, 0.1629, 0.332]]}}, "ground_state": {"method": "r²SCAN", "program": "dft", "energy_above_hull_meV_per_atom": 103, "magnetic_order": "none"}, "notes_on_the_results": {"notes": ["No polarisation or barrier is given. The reference is a non-polar structure halfway to the reversed crystal, but it has no gap, or one under 0.15 eV, in r²SCAN (whose gaps are usually too narrow). Each atom is taken straight to a nearby place of its kind in the reversed copy, so routes on which a group turns far, and most on which layers slide, aren't tried.", "Another reference, in space group I4/mmm, lies 818 meV per atom above the crystal. It gives no polarisation, since it has no gap, or one under 0.15 eV, in r²SCAN (whose gaps are usually too narrow).", "The reference lies so high that it says little of how firmly the crystal is polar, and no depth is given for the polar well.", "The search went on to far references, which take a large shear, or a shift of over 1.2 Å for some atom or 0.56 Å as a root mean square. Their paths' values are printed only for comparison, since a real crystal may well not switch by so long a route.", "A far one, in space group P2/c, lies 357 meV per atom above the crystal. Its unrelaxed path's barrier is 357 meV per atom, and it carries 28.0 μC/cm²."]}, "run_times": {"this_property": ["r²SCAN relaxation, 4 runs (8 atoms): from 8 s (60 k-points, 2 steps) to 24 s (72 k-points, 15 steps) on 4 vCPUs (AMD EPYC), summing to 59 s.", "r²SCAN relaxation, 2 runs (8 atoms): 6 s (300 k-points, 6 steps) and 9 s (294 k-points, 5 steps) on 16 vCPUs (AMD EPYC).", "r²SCAN single point, 3 runs (8 atoms): from 14 s (280 k-points) to 17 s (720 k-points) on 4 vCPUs (AMD EPYC), summing to 48 s.", "r²SCAN single point with band energies, 3 runs (8 atoms, 60 k-points): from 7 s (bands at 10 k-points) to 14 s (bands at 149 k-points) on 4 vCPUs (AMD EPYC), summing to 29 s.", "r²SCAN single point with Berry-phase polarisation, 10 runs (8 atoms, 294 k-points): 36 to 60 s each on 4 vCPUs (AMD EPYC), summing to 7.2 min.", "Together these used 42 vCPU-minutes."]}}